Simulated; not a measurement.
{"formula": "VP4", "space_group": "C2/c", "property": "thermal expansion", "method": {"name": "the quasi-harmonic approximation to first order (Grüneisen's relation), by finite displacements in r²SCAN", "program": "The DFT code for the forces and stresses, with our own scripts for the phonons and their sums", "known_error": "In our test of r²SCAN on 31 insulators without moments, mostly simple and all bonded in three dimensions, the mean coefficient near 300 K was typically 9% from the measured one, and nine in ten were within 20%, while the seven whose axes were compared, all uniaxial, were typically 1 × 10⁻⁶/K off along an axis and 4 at worst, which a crystal that expands more may exceed."}, "notes": ["The phonons are frozen waves at 4 special wavevectors, in supercells of up to 40 atoms, with the crystal pulled and pushed by up to 0.8%.", "The modes and the stiffness are kept as at 0 K, so above 300 K a real crystal's coefficient usually rises further than these do.", "The full quasi-harmonic approximation, which lets the crystal soften as it swells and here, as a simplification, takes each frequency as a straight line in the strain, tends to overshoot in insulators.", "The listed modes are at the volume of 0 K, and their Grüneisen parameters are for pressure from all sides. A single mode's is less sure than a group's, above all at a low frequency.", "Left out are defects, melting and other changes of phase, and any anharmonicity beyond the modes' shift with strain.", "The spins are held in their order of 0 K at every temperature, so the change of volume as that order is lost, as in Invar, is left out too, as is their heat capacity.", "Heat's excitation of an ion's low-lying d or f levels isn't calculated, so where such levels are unequally filled the axes can be far off.", "A mean coefficient is over the directions, and at one temperature unless a range is named. The bulk moduli are Reuss's bound. Those at 0 and 300 K are the static lattice's at those temperatures' volumes, so they have only the softening that comes from swelling. The modes are grouped by frequency, and their Grüneisen parameters are weighted by heat capacity. Those, the thermal pressures and any compliances are at the volume of 0 K with zero-point motion, and the mean coefficient is the thermal pressure over three times the modulus there.", "Wavevectors q are in the reciprocal axes of the conventional cell.", "The remaining notes are on the crystal's structure and ground state.", "r²SCAN can choose the wrong magnetic order, or give one to a crystal that really has none."], "caution": "Some of these results are doubtful; see the notes after them.", "values": {"mean_linear_expansion_at_300_K_1e-6_per_K": 7.9, "expansion_by_axis_at_300_K_1e-6_per_K": {"a": 5.3, "b": 6.5, "c": 13.2}, "principal_expansions_at_300_K_1e-6_per_K": [3.9, 6.5, 13.2], "mean_linear_expansion_by_temperature_1e-6_per_K": {"100 K": 2.6, "200 K": 6.3, "300 K": 7.9, "400 K": 8.6, "500 K": 8.9, "700 K": 9.2, "1000 K": 9.4, "1300 K": null}, "mean_linear_expansion_from_300_to_1000_K_1e-6_per_K": 9.0, "fully_quasi_harmonic_expansion_at_300_K_1e-6_per_K": 8.1, "mean_gruneisen_parameter_at_300_K": 0.88, "mean_frequency_by_third_of_the_modes_cm-1": {"lowest": 172, "middle": 306, "highest": 438}, "gruneisen_parameter_by_third_of_the_modes": {"lowest": 0.6, "middle": 1.2, "highest": 0.8}, "part_of_mean_expansion_by_third_of_the_modes_1e-6_per_K": {"lowest": 2.2, "middle": 3.7, "highest": 2.0}, "thermal_pressure_at_300_K_MPa_per_K": 1.8, "zero_point_swelling_percent_of_volume": 0.65, "volume_at_300_K_Å3_per_atom": 16.74, "density_at_300_K_g_per_cm3": 3.47, "static_bulk_modulus_GPa": 78, "bulk_modulus_at_0_K_GPa": 76, "bulk_modulus_at_300_K_GPa": 76, "heat_capacity_at_constant_pressure_at_300_K_J_per_K_mol_atoms": 20.8, "specific_heat_at_300_K_J_per_g_K": 0.593, "calculated_wavevectors": [{"at": "q = (0, 1/2, 0)", "percent_of_zone": 25.0, "modes_as_cm-1_and_gruneisen_parameter": [[27, -2.8], [79, 1.0], [105, 1.4], [143, 0.8], [167, 0.5], [182, 1.21], [188, 0.6], [206, 0.56], [213, 0.38], [224, 0.59], [268, 0.94], [281, 1.28], [287, 1.6], [291, 0.99], [302, 1.15], [330, 1.42], [332, 1.33], [333, 1.54], [339, 1.19], [347, 1.09], [396, 0.86], [408, 0.87], [413, 0.71], [422, 0.61], [434, 0.91], [440, 0.77], [456, 0.99], [459, 0.81], [461, 0.72], [505, 0.58]]}, {"at": "q = (0, 1/2, 1/2)", "percent_of_zone": 25.0, "modes_as_cm-1_and_gruneisen_parameter": [[127, 0.8], [127, 0.8], [144, 0.9], [144, 0.9], [176, 1.0], [176, 1.0], [213, 0.96], [213, 0.96], [230, 0.68], [230, 0.68], [264, 0.94], [264, 0.94], [286, 1.23], [286, 1.23], [298, 1.09], [298, 1.09], [325, 1.54], [325, 1.54], [352, 1.12], [352, 1.12], [400, 0.84], [400, 0.84], [414, 0.7], [414, 0.7], [443, 0.93], [443, 0.93], [459, 0.78], [459, 0.78], [463, 0.72], [463, 0.72]]}, {"at": "q = (1/2, 0, 0)", "percent_of_zone": 25.0, "modes_as_cm-1_and_gruneisen_parameter": [[132, 0.7], [137, 0.7], [155, 0.9], [160, 0.2], [186, 0.65], [192, 0.58], [207, 0.71], [214, 0.73], [235, 1.09], [238, 1.13], [246, 1.08], [250, 1.24], [271, 1.01], [280, 1.25], [298, 0.93], [302, 1.31], [314, 1.43], [331, 1.54], [345, 1.36], [354, 1.01], [401, 0.83], [401, 0.75], [411, 0.6], [414, 0.71], [436, 0.9], [437, 0.91], [461, 0.85], [462, 0.85], [469, 0.73], [473, 0.79]]}, {"at": "q = (1/2, 0, −1/2)", "percent_of_zone": 25.0, "modes_as_cm-1_and_gruneisen_parameter": [[119, 0.5], [138, 0.3], [140, 0.2], [145, 0.0], [168, 1.0], [172, 0.76], [198, 0.54], [206, 0.7], [210, 0.66], [216, 1.05], [235, 0.67], [273, 0.83], [281, 1.03], [295, 1.57], [313, 1.35], [316, 1.76], [326, 1.45], [333, 1.25], [346, 1.3], [351, 1.31], [401, 0.86], [402, 0.69], [406, 0.69], [409, 0.63], [445, 0.84], [448, 0.63], [462, 0.98], [465, 0.74], [468, 0.87], [508, 0.63]]}]}, "structure": {"cell": {"a": 5.308, "b": 11.088, "c": 6.072, "beta": 112.01}, "sites": [["V", "4e", 0, 0.0678, 0.25], ["P", "8f", 0.2227, 0.4112, 0.3228], ["P", "8f", 0.223, 0.2705, 0.8135]], "relaxed_in": "r²SCAN", "starting_structure": "a measured one from the Crystallography Open Database"}, "ground_state": {"method": "r²SCAN", "program": "dft", "energy_above_hull_meV_per_atom": 0, "magnetic_order": "antiferromagnetic"}, "notes_on_the_results": {"notes": ["As a check, a set that samples the zone more coarsely (one special wavevector, in a supercell of 40 atoms) gives a mean coefficient of 8.2 × 10⁻⁶/K and a mean Grüneisen parameter of 0.91, both at 300 K. In one direction the two sets' coefficients differ by up to 1.8 × 10⁻⁶/K. Both sets were chosen by the learned potential PET-OMat, which gives 10.4 × 10⁻⁶/K for the mean coefficient at 300 K, on a structure that the potential relaxed and DFT didn't.", "By 1300 K its length in one direction has changed by over 1.7%, beyond which this first-order theory isn't trusted. At face value, and if the crystal stays solid, its mean coefficient is 9.5 × 10⁻⁶/K at 1300 K, which isn't counted as a result.", "In the coarser set of wavevectors, the Grüneisen parameters of the groups of modes differ by up to 0.09, and their mean frequencies by up to 8%.", "Modes with a negative Grüneisen parameter cancel 3% of what the rest adds to the mean coefficient. In the coarser set that share is 0%.", "In so low a symmetry the expansion's principal directions needn't be the cell's axes. That of the lowest coefficient lies at 23° to a, 90° to b and 89° to c, and that of the highest at 67° to a, 90° to b and 1° to c. At the rate that holds at 300 K, β changes by +0.20° for each 1000 K.", "In DFT the crystal has no imaginary mode at the wavevectors that were calculated for these numbers, near the volume that zero-point motion gives it. It is stable throughout the zone in the learned potential PET-OMat, on a structure that the potential relaxed and DFT didn't.", "A separate calculation of its harmonic spectrum, by frozen waves, found no imaginary mode at its own wavevectors.", "The remaining notes are on the crystal's structure and ground state.", "Calculated moments can open a gap as narrow as this crystal's in one that is really a metal, as r²SCAN's do in TaSe₂, though a real gap may also be wider."]}, "run_times": {"this_property": ["The learned potential PET-OMat, relaxation, and quasi-harmonic phonons in supercells (10-atom unit cell): 1.7 min on 4 vCPUs (AMD EPYC).", "r²SCAN single point, 302 runs (spin-polarised): from 11 s (20 atoms, 168 k-points) to 4.1 min (40 atoms, 112 k-points) on 16 vCPUs, summing to 7.8 h.", "Together these used 125 vCPU-hours."]}}